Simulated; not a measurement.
{"formula": "C12H12CdN12", "space_group": "P-1", "property": "refractive index and optical absorption", "method": {"name": "r²SCAN+rVV10 by independent particles, moved to HSE06's gap, without excitons, local fields, phonons or spin–orbit coupling", "program": "dft", "known_error": "In our tests on 54 crystals with direct gaps over 1.2 eV, it missed the refractive index measured below the gap by 3% on average, while Abbe numbers were about a quarter too high, and absorption near the edge was often only half the measured."}, "notes": ["Local fields would lower the index and the absorption most for light polarised perpendicular to its layers. In our tests on four layered semiconductors, that index less the one within the layers was 0.2 to 0.6 too high, so a large birefringence may be half the real one, and a small one many times too small or of the wrong sign.", "The remaining notes are on the crystal's structure and ground state.", "The gap in r²SCAN+rVV10 is typically 20 to 30% too narrow, by our tests."], "values": {"refractive_index_at_long_wavelengths": 1.68, "electronic_permittivity": 2.84, "refractive_index_at_589_nm": 1.71, "refractive_index_at_589_nm_by_polarisation": {"at 46° from a": 1.52, "at 9° from c": 1.65, "at 20° from b": 1.93}, "birefringence_at_long_wavelengths": 0.377, "birefringence_at_589_nm": 0.404, "abbe_number": 39, "onset_of_direct_absorption_at_1_per_μm_eV": 5.78, "onset_above_band_gap_eV": 0.07, "onset_of_direct_absorption_at_10_per_μm_eV": 6.46, "direct_absorption_at_589_nm_per_μm": 0, "efficiency_of_an_ideal_solar_cell_0.5_μm_thick_by_direct_absorption_percent": 0.0}, "structure": {"cell": {"a": 6.346, "b": 7.591, "c": 9.673, "alpha": 104.85, "beta": 96.82, "gamma": 112.52}, "sites": [["Cd", "1a", 0, 0, 0], ["C", "2i", 0.0894, 0.9549, 0.6599], ["C", "2i", 0.2603, 0.7325, 0.141], ["C", "2i", 0.2631, 0.8249, 0.7725], ["C", "2i", 0.3451, 0.4634, 0.1319], ["C", "2i", 0.4006, 0.5253, 0.5219], ["C", "2i", 0.4911, 0.7524, 0.5893], ["N", "2i", 0.1165, 0.9112, 0.7866], ["N", "2i", 0.1872, 0.836, 0.1018], ["N", "2i", 0.2082, 0.8986, 0.5689], ["N", "2i", 0.3521, 0.3076, 0.0841], ["N", "2i", 0.3186, 0.8164, 0.643], ["N", "2i", 0.3483, 0.6341, 0.2], ["H", "2i", 0.0172, 0.9699, 0.3645], ["H", "2i", 0.2549, 0.4684, 0.4252], ["H", "2i", 0.3357, 0.7742, 0.8527], ["H", "2i", 0.3327, 0.4517, 0.6012], ["H", "2i", 0.3612, 0.1899, 0.3159], ["H", "2i", 0.4522, 0.172, 0.4903]], "relaxed_in": "r²SCAN+rVV10", "starting_structure": "a measured one from the Crystallography Open Database"}, "ground_state": {"method": "r²SCAN+rVV10", "program": "dft", "energy_above_hull_meV_per_atom": 231, "magnetic_order": "none"}, "notes_on_the_results": {"notes": ["Every transition is moved up by 1.04 eV, which makes the least direct gap 5.75 eV, as in HSE06. The band gap in HSE06 is 5.71 eV, and without phonons nothing is absorbed between the two.", "The transition across r²SCAN+rVV10's least direct gap, at Γ, is forbidden or nearly so: its Kane energy 2|p|²/m is under 0.01 eV. The first transition at that point whose mean Kane energy is 1 eV or more lies 0.79 eV higher.", "Some polarisation reaches 1 per μm at 5.76 eV, and at 5.95 eV all of them do, a spread of 0.19 eV. The first polarisation lies at 27° from b and the last at 35° from a, 76° apart.", "Up to 13 eV, the mean ε₂, smoothed, has peaks of 0.31 at 6.1 eV, 4.9 at 6.8 eV, 4.5 at 8.0 eV and 1.8 at 10.4 eV.", "The onsets share the error of HSE06's gap. In our tests on crystals other than halides to which it gave 4 to 6 eV, HSE06 missed 14 measured band gaps by 0.4 eV on average, nearly always too narrow, and 28 edges of absorption by as much, either way.", "The remaining notes are on the crystal's structure and ground state.", "Its volume ends 6% smaller than in the measured structure from which it began. The calculation leaves out thermal and zero-point expansion."]}, "run_times": {"this_property": ["HSE06 single point with band energies (37 atoms, 18 k-points, bands at 7 k-points): 30 s on 16 vCPUs (AMD EPYC).", "r²SCAN+rVV10 single point with independent-particle optics, 2 runs (37 atoms, 60 k-points): 26 s (1 k-point for the optics, 63 empty bands) and 4.4 min (95 empty bands) on 16 vCPUs (AMD EPYC).", "Together these used 85 vCPU-minutes."]}}